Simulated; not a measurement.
{"material": "amorphous Al₇₇Si₂₃ oxynitride with 50% N", "nominal_atomic_percent": {"Al": 33.6, "N": 28.18, "O": 28.18, "Si": 10.03}, "how_its_cells_were_made": "The learned potential PET-MAD-S 1.6 cooled 6 melts of about 102 atoms (starting temperature 3600 to 4200 K) at 79 to 93 K/ps, with its pressure corrected to DFT's, to 45% of their starting temperature, and then to 300 K in a few ps. VASP, in r²SCAN+rVV10 without spin, then relaxed each glass's atoms and volume at 0 K. Springs kept the hot anions from pairing. So fast a quench leaves more disorder than a real glass has, and the composition may really crystallise or unmix.", "cells": 6, "density": {"method": "The volume that VASP's r²SCAN+rVV10 gave after the learned potential's quench.", "known_error": "It was 4% from the measured density (root mean square) in 45 oxide glasses and dense films.", "g_per_cm3": 3.12}, "thermal_conductivity": {"method": "Calculated by the harmonic theory of Allen and Feldman, in r²SCAN+rVV10 without spin, by our plane-wave PAW DFT code. That relaxed each cell's atoms again at its volume, to 0.003 eV/Å, and found its force constants by perturbation theory, at 500 eV and Γ. They were interpolated to 4×4×4 wavevectors, with the long-ranged forces of the Born charges. A mode's diffusivity sums its couplings to the others by the heat flux, and we gave that sum's delta function a Gaussian's standard deviation of 1.6 meV, which is four spacings of the lower half of the modes. The modes have Bose–Einstein statistics, and the structure is frozen at every temperature. Anharmonicity, the long free paths of sound waves, any electrons' heat and a film's interfaces are left out.", "known_error": "It usually reads low, and it failed its check on films. For about 55 bulk oxide glasses at room temperature, it gave a median 0.8 of the measured value, and 0.65 to 1.1 for eight in ten. About a quarter of those were measured as diffusivities, which we multiplied by our own heat capacities. For 19 oxide and nitride films the median was 0.8 too, but that range was 0.5 to 1.6, and it predicted the changes between one laboratory's films no better than assuming none. In–Zn and In–Ga–Zn oxides read 0.45 to 0.75, and no oxide of Hf or Zr could be checked. Other temperatures are nearly unchecked, and the cold values can be much lower still, as Si₃N₄'s was at 100 K.", "numerical_tests": "In tests on three to fourteen oxide cells each, other k-points, a higher cutoff or HSE06 moved the value at 300 K by under 2%. Twice the atoms moved Al₂O₃'s by 2%, and SiO₂'s by −1 ± 8%. VASP's force constants, with our own sum, agreed within 3% in two cells.", "cautions": ["Some of these results are doubtful; see the notes after them."], "at_300_k_w_per_m_k": 1.46, "its_standard_error_over_the_cells": 0.03, "by_cell_at_300_k_w_per_m_k": {"1": 1.53, "2": 1.5, "3": 1.36, "4": 1.52, "5": 1.35, "6": 1.5}, "thermal_diffusivity_at_300_k_mm2_per_s": 0.619, "by_temperature_w_per_m_k": {"100 K": 0.538, "150 K": 0.871, "200 K": 1.13, "250 K": 1.32, "300 K": 1.46, "400 K": 1.64, "500 K": 1.75, "600 K": 1.82}, "notes_on_the_results": {"cautions": ["In every cell, halving or doubling the Gaussian changes the value at 100 K by 11 to 18%."]}}, "minimum_thermal_conductivity": {"method": "Cahill and Pohl's formula, for comparison, with the speeds of sound from Voigt's averages of VASP's r²SCAN+rVV10 elastic constants. For those a learned potential proposed how the ions follow a strain.", "known_error": "For about 75 oxides and nitrides, the value at 300 K was a median 1.0 times the measured one, and 0.7 to 1.6 for eight in ten. Such cells' Young's moduli average about a fifth under the measured ones, so the speeds are probably a tenth low.", "longitudinal_and_transverse_speeds_km_per_s": [8.95, 5.09], "at_300_k_w_per_m_k": 1.5, "at_high_temperature_w_per_m_k": 2.2}, "thermodynamics": {"method": "Our harmonic sums over the same r²SCAN+rVV10 modes of our DFT code, at constant volume.", "known_error": "They weren't checked against measurements. They leave out anharmonicity, expansion, the glass transition and the configurational entropy.", "heat_capacity_j_per_g_k": {"100 K": 0.194, "150 K": 0.362, "200 K": 0.517, "250 K": 0.648, "300 K": 0.754, "400 K": 0.904, "500 K": 0.997, "600 K": 1.06}, "vibrational_entropy_at_300_k_j_per_k_and_mole_of_atoms": 11.9, "zero_point_energy_mev_per_atom": 97.0}, "vibrations": {"method": "Our sums over the same harmonic r²SCAN+rVV10 modes and Allen–Feldman diffusivities of our DFT code, with the cells pooled. A participation ratio is 1 where all atoms share a mode's energy equally.", "known_error": "They weren't checked against measurements. In four cells of various glasses, VASP's wavenumbers agreed within about 5 cm⁻¹ (root mean square). So small a cell describes the lowest band poorly, and overstates a localised mode's participation ratio.", "columns": ["per cent of the modes", "their mean diffusivity in mm²/s", "per cent of the conductivity at 300 K", "their mean participation ratio at Γ", "per cent of the infrared intensity at Γ, by the Born charges of every cell"], "by_wavenumber_per_cm": {"0 to 100": [1.3, 2.156, 7.4, 0.25, 0.1], "100 to 200": [8.6, 0.914, 19.6, 0.47, 1.4], "200 to 300": [14.0, 0.727, 23.7, 0.47, 3.6], "300 to 400": [14.3, 0.665, 19.9, 0.48, 6.3], "400 to 500": [12.1, 0.56, 12.3, 0.47, 9.0], "500 to 600": [11.9, 0.438, 7.9, 0.44, 12.4], "600 to 700": [11.1, 0.3, 4.2, 0.36, 19.5], "700 to 800": [9.6, 0.26, 2.5, 0.27, 20.7], "800 to 900": [8.2, 0.242, 1.5, 0.23, 13.3], "900 to 1000": [5.6, 0.241, 0.8, 0.16, 7.5], "1000 to 1100": [2.6, 0.197, 0.2, 0.07, 4.6], "1100 to 1200": [0.7, 0.08, 0.0, 0.03, 1.1], "1200 to 1300": [0.1, 0.022, 0.0, 0.02, 0.3]}}, "dielectric_response": {"method": "Perturbation theory in r²SCAN+rVV10 by our DFT code, on a shifted 2×2×2 mesh, with the ions' part from the harmonic modes at Γ. One soft mode can dominate that part in a cell, so these are medians over every cell.", "known_error": "These weren't themselves checked against measurements. In 356 oxide cells both constants were a median 2% above those of a method in VASP, whose static constant erred by about 25% against measured oxides. That one was 1.6 to 1.8 times too high for five of nine films with much La or Zr, and only 0.4 to 0.6 of the four highest measured constants, those of Nb₂O₅, SrTa₂O₆, LaLuO₃ and a bismuth borate.", "electronic_dielectric_constant": 3.53, "static_dielectric_constant": 9.34, "mean_born_charges_e": {"Al": 2.74, "N": -2.33, "O": -2.03, "Si": 3.08}}, "run_times": ["r²SCAN+rVV10 relaxation, perturbation theory with a field and Allen–Feldman sums in our DFT code, 6 runs (101 to 103 atoms): 215 to 456 s each on 16 vCPUs (AMD EPYC)."]}